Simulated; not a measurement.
{"formula": "Cu2Al2Te3Se", "space_group": "C2", "property": "point defect", "of": {"defect": "Al on Cu's site"}, "method": {"name": "r²SCAN+rVV10 supercell at one k-point, searched from several starting structures in PBEsol, corrected for its size, and set against HSE06's band edges", "program": "VASP 6.6.1, with our DFT code for the band edges and the permittivity, and pydefect 0.10.1 for the correction", "known_error": "This sort of defect wasn't checked systematically, but donors' levels deeper than 0.1 eV were 0.4 eV from measured ones on average, and anion vacancies' 0.6 eV; formation energies were 0.5 eV off for Schottky and Frenkel pairs, nearly all in halides, and a like calculation of neutral oxygen vacancies was 0.8 eV off."}, "notes": ["Charges from +2 to 0 were calculated, in a supercell of 48 atoms whose images lie 11.0 Å apart. There, at one mean-value k-point, away from Γ, VASP relaxed ten defect structures with PBEsol, and then, with r²SCAN+rVV10, the best at each charge that the defect held. A relaxation stops, often at its first step in the second functional, once it is predicted to gain under 4 meV more in the first or 8 meV in the second, and that gain is counted. One that runs out of steps may have up to 50 meV left. The size correction (after Kumagai and Oba) uses a static permittivity of 9.7 to 10.1 by axis.", "The remaining notes are on the crystal's structure and ground state.", "r²SCAN+rVV10 puts Cu's and Ag's filled d levels too high, so such a compound's gap is typically 0.6 to 1.1 eV too narrow, and can close."], "caution": "Some of these results are doubtful; see the notes after them.", "structure": {"cell": {"a": 13.076, "b": 5.901, "c": 5.909, "beta": 116.39}, "sites": [["Cu", "4c", 0.1195, 0, 0.8569], ["Al", "4c", 0.1204, 0.474, 0.3827], ["Te", "2a", 0, 0.7421, 0], ["Te", "4c", 0.2498, 0.7359, 0.7594], ["Se", "2b", 0, 0.236, 0.5]], "relaxed_in": "r²SCAN+rVV10", "starting_structure": "a calculated one from the Open Quantum Materials Database"}, "values": {"host_band_gap_eV": 2.05, "stable_charges": [2, 0], "further_charges_may_be_stable": true, "transition_levels": [{"charges": "+2/0", "above_valence_band_eV": 1.26, "below_conduction_band_eV": 0.79}], "formation_energy_with_fermi_level_at_valence_band_top_eV": {"+2": 0.23, "+1": 1.61, "0": 2.75}, "formation_energy_with_fermi_level_in_mid_gap_eV": 2.28, "growth_for_these_energies": {"favours_the_defect": "most", "chemical_potentials_from_elements_at_0_K_eV": {"Al": -1.11, "Cu": 0.0}, "in_equilibrium_with": ["the phases into which the crystal would decompose, in its place", "elemental Cu", "solid CuAlSe₂ from the Materials Project", "solid CuAl₅Se₈ (structure by analogy)"]}, "opposite_growth": {"chemical_potentials_from_elements_at_0_K_eV": {"Al": -1.39, "Cu": -0.09}, "in_equilibrium_with": ["the phases into which the crystal would decompose, in its place", "solid CuAlSe₂ from the Materials Project", "solid CuAlTe₂ from the Materials Project", "solid CuAl₅Se₈ (structure by analogy)", "solid Cu₅Te₄ from our own calculations"], "adds_to_formation_energy_eV": 0.19}, "capture_of_a_carrier": {"charge_before": 0, "captures": "hole", "zero_phonon_line_eV": 1.14, "relaxation_energy_eV": 0.35, "mean_phonon_energy_meV": null, "huang_rhys_factor": null, "classical_barrier_to_nonradiative_capture_eV": null, "emission_peak_if_radiative_eV": 0.79, "emission_width_at_300_K_eV": 0.33}}, "ground_state": {"method": "r²SCAN+rVV10", "program": "our DFT code", "energy_above_hull_meV_per_atom": 13, "magnetic_order": "none"}, "notes_on_the_results": {"notes": ["Aligned by the mean electrostatic potential, HSE06's valence-band top lies 0.53 eV below r²SCAN+rVV10's, and its conduction-band bottom 0.10 eV above r²SCAN+rVV10's, whose gap is 1.42 eV with the supercell's settings. These values leave out spin–orbit coupling, which narrows the ground state's gap by 0.10 eV. Unless it is said below, a deep level stays put while those edges move, so its depth changes by that edge's shift.", "The level (+2/0) takes more than one electron at once (negative U), and there the charge +1 lies 0.11 eV higher.", "At a charge of +2, it has 1 Se at 2.45 Å and 3 Te at 2.62 Å, where Cu had 1 Se at 2.43 Å and 3 Te at 2.57 Å. At a charge of 0, it has 1 Cu at 2.60 Å, 2 Al at 2.62 to 3.07 Å and 3 Te at 2.68 to 2.86 Å, where Cu had 1 Se at 2.43 Å and 3 Te at 2.57 Å (of which 1 Se is now 4.44 Å away), and lies 2.1 Å off the site.", "These energies put the crystal 13 meV per atom above its competing phases of other formulas, which is within the functional's error, so it is taken as level with them, which narrows the chemical potentials' range or fixes them.", "At a charge of 0 the defect can capture a hole from the valence-band top, which frees 1.14 eV. The atoms then rearrange, by 13.5 amu^½ Å in mass-weighted distance, and give 0.35 eV to phonons, so the emission peaks at 0.79 eV. An atom moves by 1.5 Å or more, so that distance is too long if a like site lies nearer. By the forces that set off that motion, the phonons' mean energy is 21 meV, and so the Huang–Rhys factor is 17. That makes the band 0.20 eV wide at half its height in the cold, and 0.33 eV at 300 K. The two states' parabolas cross 0.44 eV up, which is the classical barrier to capture without light. Any error in HSE06's gap passes into these energies. This capture is at the level (+1/0), 1.14 eV above the valence-band top and 0.90 eV below the conduction-band bottom. That isn't among the levels above, since the state at a charge of +1 misses being stable by 0.11 eV where it comes nearest. In that state, with one unpaired electron and 50% of the atoms' spin on one Al and one Se, it has 1 Se at 2.53 Å and 3 Te at 2.73 Å, where Cu had 1 Se at 2.43 Å and 3 Te at 2.57 Å, and lies 0.3 Å off the site. One pair of parabolas doesn't describe so long a move, so the phonons' energy, the Huang–Rhys factor and the barrier can't be trusted. In our tests in GaN, this method's emission peaks were 0.15 to 0.9 eV too low.", "No run was made at a negative charge, since the search stops where PBEsol shows no level of the defect's own for more electrons, so such a state isn't ruled out.", "At a charge of 0 it has moved so far that it is really an interstitial beside a vacancy. Only the nearest neighbours are listed, so longer bonds may be left out."]}, "run_times": {"this_property": ["Our DFT code, r²SCAN single point, 2 runs (8 atoms): 12 s (48 k-points) and 21 s (200 k-points) on 4 vCPUs (AMD EPYC).", "Our DFT code, r²SCAN single point with band energies, 3 runs (8 atoms): from 11 s (48 k-points, bands at 20 k-points) to 24 s (48 k-points, bands at 106 k-points) on 4 vCPUs (AMD EPYC), summing to 57 s.", "Our DFT code, HSE06 single point with band energies (8 atoms, 75 k-points, bands at 3 k-points): 2.0 min on 16 vCPUs (AMD EPYC).", "Our DFT code, r²SCAN DFPT Γ-point phonons, permittivity and Born charges with their ground state (8 atoms, 128 k-points, further k-points of its own for the field's response): 1.7 min on 16 vCPUs (AMD EPYC).", "pydefect, finite-size charge corrections, 13 runs: 2 to 4 s each on 4 vCPUs (AMD EPYC), summing to 37 s.", "Its runs, timed or not, include those on the perfect crystal, and any on an element, but not those behind its hull of competing phases."]}}